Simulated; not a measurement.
{"formula": "CaAlTaO5", "space_group": "C2/c", "property": "orbital make-up of the electronic states", "method": {"name": "r²SCAN, with Löwdin's projections of the states", "program": "our DFT code", "known_error": "In our tests on 61 crystals, our DFT code and VASP agreed within 0.05 eV on a centre and 1 point on a share nine times in ten, but another choice of orbitals often changes a share by 10 to 60% of itself, and typically moves a centre by 0.1 eV, or by 0.3 for an early metal's d and 0.7 for a metal's p."}, "notes": ["Our DFT code projects the states on free atoms' orbitals, made orthogonal by Löwdin's method, and our own script averages over energy, so counts and shares are approximate.", "A shell's centre is the mean energy of the middle 80% of its filled states, over all its element's atoms, and its marks are the means around their 10% and 90% points. Its count includes its share of the bonds, so a formally empty shell has one too.", "What a shell has below the lowest energy that is counted, as in the 2s bands of N, O and F, is left out, so its count can be short.", "Energies are from the valence-band top, and states are counted down to −12 eV. A shell may have gaps between its marks, so its centre is a mean and needn't be a level. Weight in a distant band can pull a mark far out, and the centre too.", "The shares of the highest filled and the lowest empty state are means over any states that are degenerate with them. Those within 0.3 eV can differ, since a flatter band nearby can outweigh that state.", "The rest of the states lies in shells that aren't named, such as most elements' outer s, or in no orbital, as between the atoms. Most metals' empty p shells aren't projected on, so their neighbours' counts and shares take in part of that weight.", "The empty d shell of Ca is projected on for the shares, and not for the counts.", "The d shell of Ca is wide enough to take in part of the neighbours' states, so its weight in the filled states can be too high.", "These states are calculated without spin–orbit coupling, which would split Ta 5d.", "The remaining notes are on the crystal's structure and ground state.", "In a wide-gap oxide of Ti, V, Nb, Ta, Mo or W, the gap in r²SCAN is typically 0 to 15% below the measured edge of absorption, by our tests."], "values": {"filled_shells": {"Al 3p": {"electrons_per_atom": 0.7, "centre_eV": -3.07, "lower_mark_eV": -4.4, "upper_mark_eV": -1.3}, "Ta 5d": {"electrons_per_atom": 2.3, "centre_eV": -3.57, "lower_mark_eV": -5.0, "upper_mark_eV": -1.8}, "O 2p": {"electrons_per_atom": 5.1, "centre_eV": -2.04, "lower_mark_eV": -4.3, "upper_mark_eV": -0.5}}, "shares_within_0.3_eV_of_the_valence_band_top_percent": {"O 2p": 96, "Ca 3d": 1, "Ta 5d": 1, "the rest": 2}, "shares_within_0.3_eV_of_the_conduction_band_bottom_percent": {"Ta 5d": 78, "O 2p": 14, "Ca 3d": 2, "Al 3p": 1, "the rest": 4}, "shares_of_the_highest_filled_state_percent": {"O 2p": 97, "Ca 3d": 1, "Ta 5d": 1, "the rest": 1}, "shares_of_the_lowest_empty_state_percent": {"Ta 5d": 76, "O 2p": 12, "Ca 3d": 3, "the rest": 8}}, "structure": {"cell": {"a": 6.718, "b": 8.938, "c": 7.368, "beta": 114.4}, "sites": [["Ca", "4e", 0, 0.3325, 0.25], ["Al", "4e", 0, 0.6835, 0.25], ["Ta", "4a", 0, 0, 0], ["O", "4e", 0, 0.0744, 0.25], ["O", "8f", 0.1038, 0.2038, 0.6128], ["O", "8f", 0.1913, 0.4418, 0.9127]], "relaxed_in": "r²SCAN", "starting_structure": "a calculated one from the Materials Project"}, "ground_state": {"method": "r²SCAN", "program": "our DFT code", "energy_above_hull_meV_per_atom": 6, "magnetic_order": "none"}, "run_times": {"this_property": ["Our DFT code, r²SCAN single point with density of states, 2 runs (16 atoms, 100 k-points, 1,089-point k-mesh for the density of states): 14 to 25 s each on 16 vCPUs.", "Of these, the runs added for the analysis of the shells used 6.7 vCPU-minutes.", "Of these, the runs added for the analysis of the band edges used 3.7 vCPU-minutes."]}}